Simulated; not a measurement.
{"series": "Wet etching of Si(OH)₂–NH in the ring Si(OH)₂NH(SiH₂NH)₃, with 3 further water molecules", "what_changes": "the etchant", "about": "These values are gathered from the members' own records, and the series may have further members that aren't given here. A pair of members is compared in the methods that have both. The methods disagree on it if two put it in opposite orders, each by more than any stated margin, and it's otherwise too close to tell if one is within that margin. Signs are counted likewise. A percentage is null where the mean size is within the margin. Agreement between methods doesn't show that they're right.", "quantities": [{"quantity": "the free-energy barrier at 25 °C, in kJ/mol, as the largest rise from the separate reactants, their complex or an intermediate", "methods_and_checks": ["Each cluster is a free molecule, whose name gives the bond that breaks after a dash, or as atoms 1 and 2 of its SMILES, and one step's rate isn't a film's etch rate. The functionals' values are def2-TZVPD single points by PySCF 2.15.1, in SMD water unless another continuum is named, on B3LYP-D4's structures, which a learned potential proposed, and with B3LYP-D4's vibrations. Any CCSD(T) is Psi4 1.11's DLPNO, with MP2's correction to the basis limit and ωB97M-V's solvation. The separate reactants are the cluster alone, and the etchant with its waters, each at 1 mol/L but for water, which is pure. Every method's barrier is along the path whose top is the lowest found by ωB97M-V, though it may start from a minimum beside that path, and every method's highest free energy is on that same path, which needn't be the lowest by the other methods. These calculations missed their check against measurements. ωB97M-V's barriers are 13 kJ/mol (17%) off on average for molecules in water, and order 49 of 53 clearly different pairs rightly, but its differences are about as far off as the measured ones are large. Against films' etch rates it's 27 kJ/mol (30%) off for Si, Ge and their compounds, and 44 (54%) too low for metals' oxides. It orders only 24 of 35 clear pairs of films rightly, and wrongly makes nitride faster than silica in dilute HF, and Ge slower than Si in H₂O₂.", {"for": ["OH⁻", "H₃O⁺ (hydrolysis)", "water, helped by H₃PO₄"], "about": "Water's own path also runs in such a bath, so a barrier above water's doesn't mean that this etchant slows the step."}, {"for": ["HF with H₃O⁺"], "about": "The etchant's parts start together, and the cost of bringing them together from a dilute bath is left out."}], "members": [{"member": "water", "note": "Associative. Its record lists a doubt.", "ωB97M-V": 87.3, "PBE0-D3(BJ)": 79.0, "r²SCAN-D4": 69.2, "LC-ωPBE-D3(BJ)": 82.5, "ωB97M-V in C-PCM": 89.8}, {"member": "OH⁻", "note": "Associative.", "ωB97M-V": 65.5, "PBE0-D3(BJ)": 72.8, "r²SCAN-D4": 65.9, "LC-ωPBE-D3(BJ)": 66.2, "ωB97M-V in C-PCM": 67.3}, {"member": "H₃O⁺ (hydrolysis)", "note": "Associative.", "ωB97M-V": 41.1, "PBE0-D3(BJ)": 43.0, "r²SCAN-D4": 41.0, "LC-ωPBE-D3(BJ)": 41.9, "ωB97M-V in C-PCM": 38.6}, {"member": "HF", "note": "Associative.", "ωB97M-V": 45.0, "PBE0-D3(BJ)": 50.1, "r²SCAN-D4": 42.0, "LC-ωPBE-D3(BJ)": 46.1, "ωB97M-V in C-PCM": 52.2}, {"member": "F⁻", "note": "Associative.", "ωB97M-V": 75.2, "PBE0-D3(BJ)": 76.2, "r²SCAN-D4": 60.8, "LC-ωPBE-D3(BJ)": 82.6, "ωB97M-V in C-PCM": 70.9}, {"member": "HF₂⁻", "note": "Associative.", "ωB97M-V": 64.0, "PBE0-D3(BJ)": 61.5, "r²SCAN-D4": 45.8, "LC-ωPBE-D3(BJ)": 68.9, "ωB97M-V in C-PCM": 51.7}, {"member": "HF with H₃O⁺", "note": "Associative. Its zero leaves out the coming together of HF and H₃O⁺ from a dilute bath, whose free energy is +21 kJ/mol by ωB97M-V at 1 mol/L, from three waters round each.", "ωB97M-V": 27.5, "PBE0-D3(BJ)": 27.3, "r²SCAN-D4": 25.8, "LC-ωPBE-D3(BJ)": 27.7, "ωB97M-V in C-PCM": 24.8}, {"member": "H₃PO₄", "note": "Associative.", "ωB97M-V": 38.4, "PBE0-D3(BJ)": 38.0, "r²SCAN-D4": 34.3, "LC-ωPBE-D3(BJ)": 35.0, "ωB97M-V in C-PCM": 37.7}, {"member": "water, helped by H₃PO₄", "note": "Associative.", "ωB97M-V": 57.4, "PBE0-D3(BJ)": 48.9, "r²SCAN-D4": 46.5, "LC-ωPBE-D3(BJ)": 47.6, "ωB97M-V in C-PCM": 65.2}], "agreement": {"margin": 4.0, "all methods": {"on_each_member's_sign": {"agree": 9, "disagree": 0}, "on_each_pair's_order": {"agree": 26, "disagree": 2, "too_close_to_tell": 8}}, "PBE0-D3(BJ) against ωB97M-V": {"on_each_member's_sign": {"agree": 9, "disagree": 0}, "on_each_pair's_order": {"agree": 30, "disagree": 0, "too_close_to_tell": 6}, "mean_difference": -0.511, "mean_absolute_difference_as_percent_of_the_mean_size": 7.0, "mean_absolute_difference_in_changes_between_members_as_percent_of_their_mean_size": 27.2}, "r²SCAN-D4 against ωB97M-V": {"on_each_member's_sign": {"agree": 9, "disagree": 0}, "on_each_pair's_order": {"agree": 29, "disagree": 1, "too_close_to_tell": 6}, "mean_difference": -7.79, "mean_absolute_difference_as_percent_of_the_mean_size": 14.1, "mean_absolute_difference_in_changes_between_members_as_percent_of_their_mean_size": 38.7}, "LC-ωPBE-D3(BJ) against ωB97M-V": {"on_each_member's_sign": {"agree": 9, "disagree": 0}, "on_each_pair's_order": {"agree": 31, "disagree": 0, "too_close_to_tell": 5}, "mean_difference": -0.322, "mean_absolute_difference_as_percent_of_the_mean_size": 6.6, "mean_absolute_difference_in_changes_between_members_as_percent_of_their_mean_size": 25.8}, "ωB97M-V in C-PCM against ωB97M-V": {"on_each_member's_sign": {"agree": 9, "disagree": 0}, "on_each_pair's_order": {"agree": 29, "disagree": 1, "too_close_to_tell": 6}, "mean_difference": -0.356, "mean_absolute_difference_as_percent_of_the_mean_size": 8.3, "mean_absolute_difference_in_changes_between_members_as_percent_of_their_mean_size": 31.0}}}, {"quantity": "the path's highest free energy above the separate reactants at 25 °C, in kJ/mol", "methods_and_checks": ["Each cluster is a free molecule, whose name gives the bond that breaks after a dash, or as atoms 1 and 2 of its SMILES, and one step's rate isn't a film's etch rate. The functionals' values are def2-TZVPD single points by PySCF 2.15.1, in SMD water unless another continuum is named, on B3LYP-D4's structures, which a learned potential proposed, and with B3LYP-D4's vibrations. Any CCSD(T) is Psi4 1.11's DLPNO, with MP2's correction to the basis limit and ωB97M-V's solvation. The separate reactants are the cluster alone, and the etchant with its waters, each at 1 mol/L but for water, which is pure. Every method's barrier is along the path whose top is the lowest found by ωB97M-V, though it may start from a minimum beside that path, and every method's highest free energy is on that same path, which needn't be the lowest by the other methods. These calculations missed their check against measurements. ωB97M-V's barriers are 13 kJ/mol (17%) off on average for molecules in water, and order 49 of 53 clearly different pairs rightly, but its differences are about as far off as the measured ones are large. Against films' etch rates it's 27 kJ/mol (30%) off for Si, Ge and their compounds, and 44 (54%) too low for metals' oxides. It orders only 24 of 35 clear pairs of films rightly, and wrongly makes nitride faster than silica in dilute HF, and Ge slower than Si in H₂O₂.", {"for": ["OH⁻", "H₃O⁺ (hydrolysis)", "water, helped by H₃PO₄"], "about": "Water's own path also runs in such a bath, so a barrier above water's doesn't mean that this etchant slows the step."}, {"for": ["HF with H₃O⁺"], "about": "The etchant's parts start together, and the cost of bringing them together from a dilute bath is left out."}], "members": [{"member": "water", "ωB97M-V": 87.3, "PBE0-D3(BJ)": 79.0, "r²SCAN-D4": 69.2, "LC-ωPBE-D3(BJ)": 82.5, "ωB97M-V in C-PCM": 89.8}, {"member": "OH⁻", "ωB97M-V": 57.3, "PBE0-D3(BJ)": 62.2, "r²SCAN-D4": 52.1, "LC-ωPBE-D3(BJ)": 61.4, "ωB97M-V in C-PCM": 58.5}, {"member": "H₃O⁺ (hydrolysis)", "ωB97M-V": 41.1, "PBE0-D3(BJ)": 43.0, "r²SCAN-D4": 41.0, "LC-ωPBE-D3(BJ)": 41.9, "ωB97M-V in C-PCM": 38.6}, {"member": "HF", "ωB97M-V": 45.0, "PBE0-D3(BJ)": 50.1, "r²SCAN-D4": 42.0, "LC-ωPBE-D3(BJ)": 46.1, "ωB97M-V in C-PCM": 52.2}, {"member": "F⁻", "ωB97M-V": 75.2, "PBE0-D3(BJ)": 76.2, "r²SCAN-D4": 60.8, "LC-ωPBE-D3(BJ)": 82.6, "ωB97M-V in C-PCM": 70.9}, {"member": "HF₂⁻", "ωB97M-V": 64.0, "PBE0-D3(BJ)": 61.5, "r²SCAN-D4": 45.8, "LC-ωPBE-D3(BJ)": 68.9, "ωB97M-V in C-PCM": 51.7}, {"member": "HF with H₃O⁺", "ωB97M-V": 27.5, "PBE0-D3(BJ)": 27.3, "r²SCAN-D4": 25.8, "LC-ωPBE-D3(BJ)": 27.7, "ωB97M-V in C-PCM": 24.8}, {"member": "H₃PO₄", "ωB97M-V": 38.4, "PBE0-D3(BJ)": 38.0, "r²SCAN-D4": 34.3, "LC-ωPBE-D3(BJ)": 35.0, "ωB97M-V in C-PCM": 37.7}, {"member": "water, helped by H₃PO₄", "ωB97M-V": 57.4, "PBE0-D3(BJ)": 48.9, "r²SCAN-D4": 46.5, "LC-ωPBE-D3(BJ)": 47.6, "ωB97M-V in C-PCM": 65.2}], "agreement": {"margin": 4.0, "all methods": {"on_each_member's_sign": {"agree": 9, "disagree": 0}, "on_each_pair's_order": {"agree": 28, "disagree": 3, "too_close_to_tell": 5}}, "PBE0-D3(BJ) against ωB97M-V": {"on_each_member's_sign": {"agree": 9, "disagree": 0}, "on_each_pair's_order": {"agree": 30, "disagree": 0, "too_close_to_tell": 6}, "mean_difference": -0.778, "mean_absolute_difference_as_percent_of_the_mean_size": 6.7, "mean_absolute_difference_in_changes_between_members_as_percent_of_their_mean_size": 25.6}, "r²SCAN-D4 against ωB97M-V": {"on_each_member's_sign": {"agree": 9, "disagree": 0}, "on_each_pair's_order": {"agree": 30, "disagree": 1, "too_close_to_tell": 5}, "mean_difference": -8.41, "mean_absolute_difference_as_percent_of_the_mean_size": 15.3, "mean_absolute_difference_in_changes_between_members_as_percent_of_their_mean_size": 37.1}, "LC-ωPBE-D3(BJ) against ωB97M-V": {"on_each_member's_sign": {"agree": 9, "disagree": 0}, "on_each_pair's_order": {"agree": 31, "disagree": 0, "too_close_to_tell": 5}, "mean_difference": 0.0556, "mean_absolute_difference_as_percent_of_the_mean_size": 7.4, "mean_absolute_difference_in_changes_between_members_as_percent_of_their_mean_size": 27.9}, "ωB97M-V in C-PCM against ωB97M-V": {"on_each_member's_sign": {"agree": 9, "disagree": 0}, "on_each_pair's_order": {"agree": 30, "disagree": 2, "too_close_to_tell": 4}, "mean_difference": -0.422, "mean_absolute_difference_as_percent_of_the_mean_size": 8.4, "mean_absolute_difference_in_changes_between_members_as_percent_of_their_mean_size": 31.6}}}, {"quantity": "the free energy of the whole reaction with the neutral reagent, between separate molecules with no explicit water at 25 °C, in kJ/mol", "methods_and_checks": ["Each cluster is a free molecule, whose name gives the bond that breaks after a dash, or as atoms 1 and 2 of its SMILES, and one step's rate isn't a film's etch rate. The functionals' values are def2-TZVPD single points by PySCF 2.15.1, in SMD water unless another continuum is named, on B3LYP-D4's structures, which a learned potential proposed, and with B3LYP-D4's vibrations. Any CCSD(T) is Psi4 1.11's DLPNO, with MP2's correction to the basis limit and ωB97M-V's solvation. The separate reactants are the cluster alone, and the etchant with its waters, each at 1 mol/L but for water, which is pure.", "Against eight measured equilibria, ωB97M-V's net reactions are 28 kJ/mol (109%) too favourable for the four in which HF replaces a borate's OH, and 6 (47%) off on average for the rest.", {"for": ["HF"], "about": "Against the NBS tables (Wagman et al., J. Phys. Chem. Ref. Data 11, Suppl. 2, 1982), ωB97M-V in SMD hydrates a lone HF 14 kJ/mol (43%) too weakly, and a water 4 kJ/mol (16%) too strongly, which by itself makes the side with HF too high."}], "members": [{"member": "water", "ωB97M-V": -14.1, "PBE0-D3(BJ)": -19.0, "r²SCAN-D4": -24.1, "LC-ωPBE-D3(BJ)": -12.3, "CCSD(T)": -13.2, "ωB97M-V in C-PCM": -15.2}, {"member": "HF", "ωB97M-V": -56.0, "PBE0-D3(BJ)": -58.2, "r²SCAN-D4": -67.1, "LC-ωPBE-D3(BJ)": -52.2, "CCSD(T)": -54.3, "ωB97M-V in C-PCM": -56.4}, {"member": "H₃PO₄", "note": "The form of N[SiH2]N[SiH2]N[SiH2]N[Si](O)(O)OP(=O)(O)O that is used has NH₃(Si) and O(P) in place of the named form's NH₂(Si) and OH(P), since none was found that is clearly lower by ωB97M-V.", "ωB97M-V": -54.1, "PBE0-D3(BJ)": -60.2, "r²SCAN-D4": -63.0, "LC-ωPBE-D3(BJ)": -57.5, "CCSD(T)": -53.3, "ωB97M-V in C-PCM": -51.0}], "agreement": {"margin": 4.0, "all methods": {"on_each_member's_sign": {"agree": 3, "disagree": 0}, "on_each_pair's_order": {"agree": 2, "disagree": 1}}, "PBE0-D3(BJ) against ωB97M-V": {"on_each_member's_sign": {"agree": 3, "disagree": 0}, "on_each_pair's_order": {"agree": 2, "disagree": 0, "too_close_to_tell": 1}, "mean_difference": -4.4, "mean_absolute_difference_as_percent_of_the_mean_size": 10.6, "mean_absolute_difference_in_changes_between_members_as_percent_of_their_mean_size": 9.3}, "r²SCAN-D4 against ωB97M-V": {"on_each_member's_sign": {"agree": 3, "disagree": 0}, "on_each_pair's_order": {"agree": 2, "disagree": 0, "too_close_to_tell": 1}, "mean_difference": -10.0, "mean_absolute_difference_as_percent_of_the_mean_size": 24.2, "mean_absolute_difference_in_changes_between_members_as_percent_of_their_mean_size": 5.3}, "LC-ωPBE-D3(BJ) against ωB97M-V": {"on_each_member's_sign": {"agree": 3, "disagree": 0}, "on_each_pair's_order": {"agree": 2, "disagree": 0, "too_close_to_tell": 1}, "mean_difference": 0.733, "mean_absolute_difference_as_percent_of_the_mean_size": 7.2, "mean_absolute_difference_in_changes_between_members_as_percent_of_their_mean_size": 17.2}, "CCSD(T) against ωB97M-V": {"on_each_member's_sign": {"agree": 3, "disagree": 0}, "on_each_pair's_order": {"agree": 2, "disagree": 0, "too_close_to_tell": 1}, "mean_difference": 1.13, "mean_absolute_difference_as_percent_of_the_mean_size": 2.7, "mean_absolute_difference_in_changes_between_members_as_percent_of_their_mean_size": 2.1}, "ωB97M-V in C-PCM against ωB97M-V": {"on_each_member's_sign": {"agree": 3, "disagree": 0}, "on_each_pair's_order": {"agree": 2, "disagree": 0, "too_close_to_tell": 1}, "mean_difference": 0.533, "mean_absolute_difference_as_percent_of_the_mean_size": 3.7, "mean_absolute_difference_in_changes_between_members_as_percent_of_their_mean_size": 10.0}}}]}